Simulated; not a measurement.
{"step": "N2H4* → NH2NH* + H*", "covered_by": "acac*, 3 in the cell, or 1.7 a nm²", "abbreviations": {"acac": "acetylacetonate, C5H7O2"}, "face": "Rh(211)", "about": "Part of a network of reactions for the thermal atomic layer deposition of Rh on itself. The slab was cut from the crystal at rev-vdW-DF2's lattice (a = 3.811 Å), and is 8.4 Å thick, with its lowest 50% of atoms held. It has (111) terraces three atoms wide, between (100) steps. In rev-vdW-DF2's tests of this slab with Cl, CO and an adatom, a finer k-mesh than the energies' moved an energy of adsorption by up to 0.02 eV (1.3%), a wider cell (where the site was the same) by 0.006 eV (0.4%), and more held layers by 0.03 eV (1.7%), where the percentages are of those energies' mean size. The clean slab has no moment in rev-vdW-DF2, but r²SCAN+rVV10 has a magnetic state that is 2 meV an atom lower, which isn't used.", "method": "Plane-wave PAW DFT in our DFT code. rev-vdW-DF2 made the structures and vibrations, from starts that learned potentials proposed, and r²SCAN+rVV10, optB88-vdW and RPBE are single points on those structures. optB88-vdW is close kin to rev-vdW-DF2, so their agreement shows little. RPBE has no dispersion, so it binds large fragments too weakly, to the slab and to each other. A star marks what is adsorbed. Energies are electronic, with no zero-point energy unless they say so. PET-MAD ran with D3 dispersion. The slab is Rh120, with its lowest 60 atoms held, in a cell of 1.78 nm² by 25 Å, with a dipole correction. Its k-mesh is 2×2 shifted for structures and 2×2 shifted for energies, which are extrapolated from a Gaussian smearing of 0.2 eV. Each energy had a search for lower electronic states. rev-vdW-DF2's also tested for a magnet, and the other methods have spin only where it found one. In a bond or a structure the slab's atoms are marked (s) and the layer's (l), and z is from the slab's highest atom under the layer alone. Atoms count as bonded within 1.22 times the sum of their covalent radii plus 0.1 Å, and hollows of different stacking aren't told apart. Wavenumbers are with the slab held still, so by the reduced mass the stretch of a bond to one of its atoms is too low, by up to about half where that atom is much the lighter. The layer is held still too, so the stretch of a heavy atom's bond to one of its light atoms can be several times too low. The layer's copies are spectators, and whatever the equation names is added to them. Every structure has that same count, which stay whole on the slab but are arranged anew, and its energy is taken against the layer alone, as its own search arranged it, which needn't be the lowest way. What is added can squeeze the spectators into the rest of a small cell, which can cost more than on a wide face at this coverage. Only a metal atom that is added, bare or in a complex, may bond to spectators, and not if one of its ligands is their like. Any other bond to one counts as another species, and so as another step. Whether such a layer would form, or last at a process's temperature, isn't tested here. Each reactant and product is at its lowest found, in a cell of its own with the whole layer.", "the_layer_alone_in_rev-vdW-DF2": {"copies_by_their_bonds": {"C to 1 Rh (×2); O to 1 Rh (×2)": 2, "C to 1 Rh (×3); O to 1 Rh (×2)": 1}}, "search": "The learned potential PET-MAD began 18 scans and 40 guesses with the bonds half made, tried tops in 64 further arrangements of the spectators, and refined the lowest. DFT tried 2 of its lowest paths, and a lower one may exist. Moves between sites, of the spectators too, are taken to be faster than the step.", "known_errors": ["Against 15 barriers of small molecules on Ru, Rh, Ir and NiAl, derived from measurements (three are those of functionals that match molecular beams, one of them RPBE), the mean absolute error was 0.41 eV (46% of the mean size) in rev-vdW-DF2, 0.50 (55%) in r²SCAN+rVV10, 0.35 (39%) in optB88-vdW and 0.16 (18%) in RPBE. On average rev-vdW-DF2 put the 7 from the gas 0.56 eV (77%) too low, the 5 splittings on the surface 0.29 eV (31%) too low and the 3 recombinations 0.28 eV (22%) too high. In rev-vdW-DF2, 29 differences between them of over 0.2 eV (0.87 on average) were 58% off, and 86% had the right sign. So rev-vdW-DF2 missed our pass mark (0.2 eV and 25%, with differences under 50% off and 85% right in sign). RPBE met it. Trends between faces are barely tested. No measured case had a halogen, a precursor or a large ligand, or was on Mo or a silicide.", "That check is of clean faces. Among spectators only two values were checked, water's binding among O on Ru and CO's barrier to burning among O on Rh (with 0.44 of a layer, against the measured 0.5), and the mean absolute error was 0.18 eV (20% of the mean size) in rev-vdW-DF2, 0.33 (37%) in r²SCAN+rVV10, 0.18 (21%) in optB88-vdW and 0.27 (30%) in RPBE. These are too few for a pass.", "A lower arrangement may exist. A fragment that is no step's reactant has seldom had such a start.", "Of 161 random states and tops on covered faces, a search twice as long from another seed found one lower by over 0.1 eV for 29 (18%), by 1.12 eV at most, and only a higher one for 25. It found one for 1 of the 2 that had none.", "In 14 random cases with no spin in the narrower cells, VASP's r²SCAN+rVV10 gave the saddles' heights over their two ends within 0.008 eV of this program's on average (1.0% of their mean size), and 0.04 eV at worst."], "outcome": "The top is a saddle that was converged on DFT's forces, with a negative curvature along its mode. DFT relaxations from its two sides gave the structures before and after it. Those could stop at 0.05 eV/Å, so either may be a shelf and no true minimum.", "top_above_the_reactants_eV": {"covered": {"rev-vdW-DF2": 0.88, "r²SCAN+rVV10": 0.91, "optB88-vdW": 0.89, "RPBE": 0.92, "range": "0.04 eV, 4% of their mean size (0.03 eV without RPBE)"}, "clean": {"rev-vdW-DF2": 0.73, "r²SCAN+rVV10": 0.77, "optB88-vdW": 0.77, "RPBE": 0.85}}, "top_above_the_free_molecule_eV": {"covered": {"rev-vdW-DF2": -0.97, "r²SCAN+rVV10": -1.15, "optB88-vdW": -0.94, "RPBE": 0.13, "range": "1.28 eV, 161% of their mean size (0.21 eV without RPBE)", "signs": "differ, but only by RPBE's"}, "clean": {"rev-vdW-DF2": -1.06, "r²SCAN+rVV10": -1.2, "optB88-vdW": -0.98, "RPBE": -0.08}}, "top_above_the_products_eV": {"covered": {"rev-vdW-DF2": 1.02, "r²SCAN+rVV10": 1.12, "optB88-vdW": 0.99, "RPBE": 1.01, "range": "0.13 eV, 13% of their mean size (0.13 eV without RPBE)"}, "clean": {"rev-vdW-DF2": 1.1, "r²SCAN+rVV10": 1.23, "optB88-vdW": 1.11, "RPBE": 1.07}}, "reaction_energy_eV": {"covered": {"rev-vdW-DF2": -0.14, "r²SCAN+rVV10": -0.2, "optB88-vdW": -0.11, "RPBE": -0.09, "range": "0.11 eV, 81% of their mean size (0.09 eV without RPBE)", "signs": "agree"}, "clean": {"rev-vdW-DF2": -0.37, "r²SCAN+rVV10": -0.46, "optB88-vdW": -0.33, "RPBE": -0.22}}, "rise_of_the_top_from_the_clean_face_eV": {"rev-vdW-DF2": 0.08, "r²SCAN+rVV10": 0.05, "optB88-vdW": 0.05, "RPBE": 0.21, "range": "0.16 eV, of values near zero (0.03 eV without RPBE)", "signs": "agree"}, "rates": {"about": "By transition-state theory, at kT/h over the highest in free energy of the top and the two sides, with no tunnelling, diffusion or count of equivalent paths. Where two fragments meet, a constant is per site, and is to be multiplied by both coverages. The adsorbate's atoms vibrate harmonically on a rigid slab, with imaginary modes and those under 50 cm⁻¹ raised to that, which understates the entropy of what is loosely bound. They leave out the layer's own vibrations and the entropy of its arrangements.", "°C": [200, 300, 400], "forward": {"rev-vdW-DF2_zero_point_change_to_the_top_eV": -0.26, "rev-vdW-DF2_prefactor_over_the_top_at_300_°C_per_s": "1.6e+13", "log10_rate_constant_per_s": {"rev-vdW-DF2": [6.6, 7.8, 8.7], "r²SCAN+rVV10": [6.2, 7.5, 8.4], "optB88-vdW": [6.5, 7.7, 8.6], "RPBE": [6.1, 7.5, 8.4], "range": [0.5, 0.3, 0.3], "range_without_RPBE": [0.4, 0.3, 0.3]}}, "backward": {"rev-vdW-DF2_zero_point_change_to_the_top_eV": -0.09, "rev-vdW-DF2_prefactor_over_the_top_at_300_°C_per_s": "2.7e+13", "log10_rate_constant_per_s": {"rev-vdW-DF2": [3.4, 5.3, 6.5], "r²SCAN+rVV10": [2.4, 4.4, 5.8], "optB88-vdW": [3.8, 5.5, 6.8], "RPBE": [3.5, 5.4, 6.6], "range": [1.4, 1.1, 1.0], "range_without_RPBE": [1.4, 1.1, 1.0]}}, "from_the_gas": {"about": "Of an ideal gas that is trapped at every collision, and then either leaves or takes this step, on 15 sites a nm². It assumes a free way to where the path begins, which may be a ready hole in the layer, so the real chance may be orders of magnitude lower.", "collisions_per_site_and_s_at_10_Pa": [14000.0, 13000.0, 12000.0], "log10_chance_per_collision_if_the_way_in_is_free": {"rev-vdW-DF2": [0.0, 0.0, 0.0], "r²SCAN+rVV10": [0.0, 0.0, 0.0], "optB88-vdW": [0.0, 0.0, 0.0], "RPBE": [-4.0, -3.9, -3.8], "range": [4.0, 3.9, 3.8], "range_without_RPBE": [0.0, 0.0, 0.0]}}}, "in_rev-vdW-DF2": {"apart": {"N2H4*": "N to 1 Rh (×2)", "H*": "H to 2 Rh", "NH2NH*": "N to 2 Rh; N to 1 Rh"}, "along_the_path": {"before": {"eV_against_the_top_on_the_structures_mesh": -0.79, "parting_N1–H2_Å": 1.03, "bonded": "N to 1 Rh (×2)"}, "top": {"eV_against_the_top_on_the_structures_mesh": 0.0, "parting_N1–H2_Å": 1.58, "bonded": "N to 1 Rh (×2); H to 1 Rh"}, "after": {"eV_against_the_top_on_the_structures_mesh": -0.72, "parting_N1–H2_Å": 3.71, "bonded": "N to 1 Rh (×2); H to 3 Rh"}}, "at_the_top": {"bonds_to_the_slab_Å": {"N1–Rh(s)": [2.03], "H2–Rh(s)": [1.73], "N4–Rh(s)": [2.13]}, "own_bonds_Å": {"N1–H3": 1.03, "N1–N4": 1.43, "N4–H5": 1.03, "N4–H6": 1.03}, "bader_charge_e": -0.0, "bader_charges_e": {"N1": -0.63, "H2": 0.13, "H3": 0.37, "N4": -0.66, "H5": 0.39, "H6": 0.39}, "work_function_eV": {"the_layer_alone": 4.52, "with_it": 4.19}, "wavenumbers_cm-1": "878i 106 180 213 370 398 490 539 708 884 1010 1037 1171 1278 1538 3257 3337 3368", "to_the_nearest_spectators_Å": ["H6–H(l) 2.37", "H3–H(l) 2.51", "H6–H(l) 2.79"], "structure_Å": "N1 0.00 0.00 1.40; H2 1.00 0.42 0.25; H3 -0.01 0.54 2.28; N4 0.14 -1.41 1.62; H5 -0.31 -1.72 2.49; H6 1.14 -1.68 1.62; Rh(s) -1.38 0.34 -0.05; Rh(s) 0.81 0.79 -1.42; Rh(s) -0.82 -2.29 -0.06; H(l) 3.38 -2.25 2.14; H(l) 0.72 2.93 2.39; H(l) 2.33 -4.20 1.67"}}, "notes": ["Some of the clean face's values are from a cell of another width."], "doubts": ["The barrier to getting through the layer from the gas has no estimate here, and may be what limits this step."], "run_times": ["a search for a fragment's layers with the learned potential PET-MAD (260 atoms): 11,988 s on 16 vCPUs (AMD EPYC).", "anneals by molecular dynamics, and relaxations with a learned potential, and not DFT (162 atoms): 139 s on one shared H100.", "relaxations with a learned potential, and not DFT (162 atoms): 3 s on one shared H100.", "rev-vdW-DF2 relaxation of a slab in our DFT code, 4 runs (162 atoms): 449 to 1,946 s each on 16 vCPUs (AMD EPYC).", "rev-vdW-DF2 single point on a slab in our DFT code, with a search for lower electronic states, 4 runs (162 to 168 atoms): 250 to 531 s each on 16 vCPUs (AMD EPYC, Intel Xeon).", "a search for a fragment's poses with the learned potential PET-MAD (126 atoms): 381 s on 16 vCPUs (AMD EPYC).", "a search for a step's saddles with the learned potential PET-MAD, 2 runs (126 to 168 atoms): 1,555 to 1,580 s each on 16 vCPUs (AMD EPYC).", "a search for a fragment's poses among spectators with the learned potential PET-MAD (168 atoms): 777 s on 16 vCPUs (Intel Xeon).", "rev-vdW-DF2 search for a saddle and its ends in our DFT code, with the learned potential PET-MAD choosing the steps (168 atoms): 3,229 s on 16 vCPUs (Intel Xeon).", "r²SCAN+rVV10 single point on a slab in our DFT code, with a search for lower electronic states, 2 runs (162 to 168 atoms): 286 to 479 s each on 16 vCPUs (AMD EPYC, Intel Xeon).", "optB88-vdW single point on a slab in our DFT code, with a search for lower electronic states, 2 runs (162 to 168 atoms): 106 to 118 s each on 16 vCPUs (AMD EPYC, Intel Xeon).", "RPBE single point on a slab in our DFT code, with a search for lower electronic states, 2 runs (162 to 168 atoms): 104 to 128 s each on 16 vCPUs (AMD EPYC, Intel Xeon).", "rev-vdW-DF2 force constants of an adsorbate by finite differences in our DFT code (168 atoms): 2,827 s on 16 vCPUs (Intel Xeon)."]}